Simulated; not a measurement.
{"formula": "Si", "space_group": "Fd-3m", "property": "point defect", "of": {"defect": "interstitial Al"}, "method": {"name": "DD-RSH-CAM supercell at one k-point, with the atoms relaxed from where r²SCAN left them after a search in PBEsol, and corrected for its size, with r²SCAN's changes of energy in a larger supercell of 128 atoms", "program": "VASP 6.6.1, with our DFT code for the band gap and the permittivities, our DFT code for the step to the valence-band top, and pydefect 0.10.1 for the correction", "known_error": "This sort of defect wasn't checked systematically, but donors' levels deeper than 0.1 eV were 0.4 eV from measured ones on average, and anion vacancies' 0.2 eV; those tests had no larger supercell and no relaxation in the hybrid. This method failed a later check on impurities in Si. It missed 2 of 9 measured levels, and we allowed at most a fifth. With each missed one put at a band edge, it was off by 11% of the gap on average, and a guess of mid-gap by 25%. That leaves out 24 more, which it hadn't settled or hadn't been run for. Any check of this hybrid's levels against measurement, here or in the notes, used r²SCAN's step from the supercell's highest filled level to the valence-band top. None was repeated with the hybrid's own step, which is used here. That step is calculated in our DFT code, and is taken to be the same in VASP."}, "notes": ["Charges from +3 to +1 were calculated, in a supercell of 54 atoms whose images lie 11.5 Å apart. There, at one mean-value k-point, away from Γ, VASP relaxed five defect structures with PBEsol, and then, with r²SCAN, the best at each charge that the defect held. A relaxation stops, often at its first step in the second functional, once it is predicted to gain under 4 meV more in the first or 8 meV in the second, and that gain is counted. One that runs out of steps may have up to 50 meV left. The size correction (after Kumagai and Oba) uses a static permittivity of 11.7.", "Each charge's spin was chosen at a k-point that splits degenerate levels, and in PBEsol unless another came close there, so a higher one may be the true one. Only its likeliest places were calculated, so a lower one may have been missed. Only the nearest neighbours are listed, so longer bonds may be left out.", "A shallow level's depth isn't the hybrid's own, since the model takes its mass and permittivity from the study in r²SCAN."], "caution": "Some of these results are doubtful; see the notes after them.", "values": {"host_band_gap_eV": 1.08, "stable_charges": [1, 0], "further_charges_may_be_stable": true, "transition_levels": [{"charges": "+1/0", "above_valence_band_eV": 1.06, "below_conduction_band_eV": 0.03, "kind": "shallow donor"}]}, "measured": ["Measured on Si (Fd-3m): defect level above the valence band 0.17 eV (for Al, donor, interstitial, after irradiation)."], "structure": {"origin_choice": 2, "cell": {"a": 5.444}, "sites": [["Si", "8a", 0.125, 0.125, 0.125]], "relaxed_in": "r²SCAN", "starting_structure": "a measured one from the Crystallography Open Database"}, "ground_state": {"method": "r²SCAN", "program": "our DFT code", "energy_above_hull_meV_per_atom": 0, "magnetic_order": "none"}, "notes_on_the_results": {"notes": ["VASP then relaxed the perfect cell and three of the defect's structures in DD-RSH-CAM, on the same lattice. The perfect cell's atoms hardly moved. The valence-band top is the perfect cell's highest level, moved by DD-RSH-CAM's own step from its k-point to the true top, and the gap of 1.1 eV is DD-RSH-CAM's by our DFT code. The step from the perfect cell's highest filled level to the valence-band top is 0.21 eV, by two DD-RSH-CAM runs in our DFT code on r²SCAN's structures: the perfect supercell at its one k-point, and the crystal's own cell on a k-mesh. Having only one k-point shifts that level, usually downwards through the exact exchange, and counting the step from it cancels that error. DD-RSH-CAM's share of exact exchange falls from 100% at short range to 8% at long range, which is the inverse of the crystal's electronic permittivity, and is half way between at 0.4 Å.", "A charge of +2 isn't counted, since its last carriers may belong to the host, and stay near the defect only in so small a cell. But it may be a real state of the defect.", "With r²SCAN, VASP also relaxed the states that are stable or nearly so in a larger supercell, of 128 atoms whose images lie 15.4 Å apart, and corrected them likewise. That changed their energies by −0.03 eV at +2 and +0.01 eV at +1. DD-RSH-CAM wasn't run in that cell, and its energies at those charges are given the same changes.", "As the Fermi level rises through the gap, the defect's charge seems to go from +2 to +1, then 0. (+2/+1) isn't settled, and came out 0.16 eV above the valence-band top and 0.93 eV below the conduction-band bottom. (+1/0) is shallow: no supercell had that charge, and a hydrogen-like model with a calculated band mass of 0.28 free-electron masses binds it by roughly 0.028 eV. No negative state was found to be stable in the gap.", "At a charge of +2, with one unpaired electron and 36% of the atoms' spin on one Al, it has 10 Si at 2.47 to 2.78 Å. At a charge of +1, it has 10 Si at 2.47 to 2.78 Å.", "The defect's own relaxation in DD-RSH-CAM gained 0.01 eV at +3, 0.01 eV at +2 and 0.00 eV at +1.", "The following capture's numbers are only for information, and aren't settled, since one of its two states isn't counted as stable. At a charge of +2 the defect can capture an electron from the conduction-band bottom, which frees 0.93 eV. The atoms then move, by 0.6 amu^½ Å in mass-weighted distance, and give 0.03 eV to phonons, so the emission peaks at 0.90 eV. They relax too little within the cell for the phonons' energy to be told from noise, but by a classical estimate the band is 0.09 eV wide at half its height at 300 K. As it came, that energy is 44 meV, for a Huang–Rhys factor of 0.6, which is only for information. The two states' parabolas cross 7.3 eV up, which is the classical barrier to capture without light. Any error in DD-RSH-CAM's gap passes into these energies. With so little relaxation the barrier can't be told from noise either. This hybrid's light wasn't checked against measurement.", "No run was made at a charge of 0, so a deeper state there isn't ruled out. No run was made at a negative charge, since the search stops where PBEsol shows no level of the defect's own for more electrons, so such a state isn't ruled out. That near the valence-band top, and at so high a charge, (+2/+1) may not lie in the gap at all, given the error of the correction for the cell's size.", "The remaining notes are on the crystal's structure and ground state.", "At its size, the gap in r²SCAN is typically 20 to 40% too narrow, by our tests, and can be under half the real one."]}, "run_times": {"this_property": ["Our DFT code, r²SCAN DFPT permittivity and Born charges with their ground state (2 atoms, 7×7×7 k-mesh, 12×12×12 k-mesh for the density and further k-points of its own for the field's response): 10 s on 4 vCPUs (Intel Xeon).", "Our DFT code, RPA@r²SCAN dielectric matrix at one q-point with its ground state (2 atoms, 2×2×2 k-mesh, 362 empty bands, 150 eV screening cutoff): 2 s on 4 vCPUs (Intel Xeon).", "Our DFT code, DD-RSH-CAM single point (2 atoms, 7×7×7 k-mesh): 3 s on 16 vCPUs (Intel Xeon).", "Our DFT code, DD-RSH-CAM's screened stand-in single point with band energies (2 atoms, 7×7×7 k-mesh, bands at 3 k-points): 5 s on 16 vCPUs (Intel Xeon).", "Our DFT code, r²SCAN single point (2 atoms, 6×6×6 k-mesh): 5 s on 4 vCPUs (Intel Xeon).", "Our DFT code, HSE06 single point with band energies (2 atoms, 7×7×7 k-mesh, bands at 3 k-points): 4 s on 16 vCPUs (Intel Xeon).", "Our DFT code, r²SCAN single point with band energies (2 atoms, 432 k-points, bands at 4 k-points): 5 s on 4 vCPUs (Intel Xeon).", "Our DFT code, r²SCAN DFPT Γ-point phonons, permittivity and Born charges with their ground state (2 atoms, 7×7×7 k-mesh, 12×12×12 k-mesh for the density and further k-points of its own for the field's response): 14 s on 4 vCPUs (Intel Xeon).", "pydefect, finite-size charge corrections, 15 runs: 1 to 5 s each on 4 vCPUs (AMD EPYC), summing to 42 s.", "Our DFT code, DD-RSH-CAM single point of the perfect supercell for the step to the valence-band top (54 atoms, 1 k-point): 23 s on 16 vCPUs (Intel Xeon).", "Our DFT code, DD-RSH-CAM single point with band edges for the step to the valence-band top (2 atoms, 576 k-points): 33 s on 16 vCPUs (Intel Xeon).", "Its runs, timed or not, include those on the perfect crystal, and the semilocal search for the defect's structures."]}}